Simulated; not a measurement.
{"formula": "Ta3InB2", "space_group": "P6_3/mmc", "property": "orbital make-up of the electronic states", "method": {"name": "r²SCAN, with Löwdin's projections of the states", "program": "our DFT code", "known_error": "In our tests on 61 crystals, our DFT code and VASP agreed within 0.05 eV on a centre and 1 point on a share nine times in ten, but another choice of orbitals often changes a share by 10 to 60% of itself, and typically moves a centre by 0.1 eV, or by 0.3 for an early metal's d and 0.7 for a metal's p."}, "notes": ["Our DFT code projects the states on free atoms' orbitals, made orthogonal by Löwdin's method, and our own script averages over energy, so counts and shares are approximate.", "A shell's centre is the mean energy of the middle 80% of its filled states, over all its element's atoms, and its marks are the means around their 10% and 90% points. Its count includes its share of the bonds, so a formally empty shell has one too.", "Energies are from the Fermi level, and states are counted down to −17 eV. A shell may have gaps between its marks, so its centre is a mean and needn't be a level. Weight in a distant band can pull a mark far out, and the centre too.", "Densities of states are of both spins, and are converged to about 5%, except beside narrow peaks and in dips. Those at the Fermi level are averaged over about 0.1 eV, so beside a steep edge they take in its tail.", "The rest of the states lies in shells that aren't named, such as most elements' outer s, or in no orbital, as between the atoms. Most metals' empty p shells aren't projected on, so their neighbours' counts and shares take in part of that weight.", "These states are calculated without spin–orbit coupling, which would split In 5p and Ta 5d."], "structure": {"cell": {"a": 3.266, "c": 19.427}, "sites": [["Ta", "2a", 0, 0, 0], ["Ta", "4f", "1/3", "2/3", 0.1276], ["In", "2b", 0, 0, 0.25], ["B", "4f", "1/3", "2/3", 0.5689]], "relaxed_in": "r²SCAN", "starting_structure": "a calculated one from the Open Quantum Materials Database"}, "values": {"filled_shells": {"Ta 5d": {"electrons_per_atom": 3.9, "centre_eV": -2.98, "lower_mark_eV": -6.8, "upper_mark_eV": -0.9}, "In 5s": {"electrons_per_atom": 1.1, "centre_eV": -5.72, "lower_mark_eV": -8.6, "upper_mark_eV": -2.5}, "In 5p": {"electrons_per_atom": 2.2, "centre_eV": -3.09, "lower_mark_eV": -7.4, "upper_mark_eV": -1.1}, "B 2p": {"electrons_per_atom": 2.6, "centre_eV": -3.27, "lower_mark_eV": -5.8, "upper_mark_eV": -1.6}}, "states_at_the_fermi_level_per_eV_per_atom": 0.31, "mean_states_per_eV_per_atom_in_ranges_from_the_fermi_level": {"−1.5 to 0 eV": 0.34, "−0.3 to 0 eV": 0.27, "0 to 0.3 eV": 0.29, "0 to 1.5 eV": 0.34}, "shares_at_the_fermi_level_percent": {"Ta 5d": 88, "B 2p": 4, "In 5p": 4, "In 5s": 1, "the rest": 3}, "states_at_the_fermi_level_per_eV_per_atom_of_its_element": {"Ta 5d": 0.55, "In 5s": 0.013, "In 5p": 0.074, "B 2p": 0.041}}, "ground_state": {"method": "r²SCAN", "program": "our DFT code", "energy_above_hull_meV_per_atom": 73, "magnetic_order": "none"}, "notes_on_the_results": {"notes": ["Within 1.5 eV of the Fermi level the density of states, per eV and atom and averaged over about 0.1 eV, is highest (0.64) at +1.45 eV. Within 1.5 eV of the Fermi level it is lowest (0.22) at −0.35 eV."]}, "run_times": {"this_property": ["Our DFT code, r²SCAN single point with density of states (12 atoms, 507 k-points, 2,116-point k-mesh for the density of states): 9 s on 16 vCPUs (AMD EPYC)."]}}